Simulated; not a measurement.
{"material": "amorphous SiO₂/largely crystalline HfO₂ with an oxide layer of Pm, at 3.6×10¹⁴ cations/cm²", "family": "thinner and thicker dipole layers between amorphous silica and largely crystalline hafnia", "design": {"dopant": "Pm", "codopant": null, "share": 50, "cations": 4}, "added_cations_1e14_per_cm2": {"Pm": 3.63}, "method": "Learned potentials made this structure. NEP89 quenched the two films, and PET-MAD relaxed them, and then, with every mass set to 25 u, melted the middle of the stack at 5000 K, held it at 3200 K for 4.5 ps, cooled it to 1400 K in 9 ps and then to 100 K, and relaxed it. r²SCAN in our DFT code at 500 eV (PAW, Γ point, dipole correction) then relaxed it for up to 12 steps, towards 0.12 eV/Å. Atoms tagged 0 stayed where the potentials put them, and those tagged 2 moved as one body. The undoped stacks' and crystalline oxides' values were calculated beforehand in our DFT code, with the same PAW files. A threshold shift is the vacuum step of a blank, which is the same stack with a layer of HfO₂, less this stack's. The learned potential is poor for open 4f shells, so it melted La in place of Pm, and only the DFT relaxation tells the two apart. There Pm is trivalent, with its 4f electrons held in the core, so their levels are left out of the gap. The blank's layer has as many cations as this one. What HSE06 adds to the blank is taken from a blank with eight. No cell was tested for whether bonds still join the silica to the hafnia.", "check_against_measurements": "At this dose the method failed its check. With La, Al and Y, mean shifts from the blank were 0.165 V off, where predicting no shift gives 0.166, though the three came out in the measured order. From the stack with no layer, which wasn't the check's zero, they were 0.05 V off. The measured values were interpolated or scaled from other doses, and the other elements and quantities are unchecked at this one. No measured shift was compared for Pm.", "limits": "There is no silicon channel, gate metal or fixed charge, and the layer was put at the interface by hand. The potentials have no explicit long-range electrostatics. PET-MAD's energies favour large dipoles more than r²SCAN's do, so it probably exaggerates differences between layers. The slab's free faces can set its gap. The melt's height is fixed by an assumed volume for each oxide, which the added thickness mostly repeats.", "note": "This is one small glass. Its step scatters from glass to glass by 0.6 to 1.2 V, depending on the layer, so only the mean of many is a prediction. A state's shares are as our DFT code divides it among the atoms, and another division would give other shares.", "caution": "Some of these results are doubtful; see the notes after them.", "zero_of_the_shifts": "The blank only adds HfO₂ to HfO₂, which should shift nothing, yet its vacuum step lies 0.21 ± 0.05 V from that of the stack with no layer, for an unknown cause. So the zero of these shifts is unsure by about that much, and those from the blank were mostly more negative than the measured ones.", "threshold_shift_of_all_cells_V": {"mean": -0.421, "standard_error": 0.082, "cells": 128, "mean_from_the_stack_with_no_layer": -0.207}, "r2SCAN": {"vacuum_step_hafnia_less_silica_eV": -0.651, "slab_gap_eV": 4.153, "highest_filled_state_shares": {"O": 0.95, "Si": 0.0, "Hf": 0.05, "Pm": 0.01}, "lowest_empty_state_shares": {"O": 0.54, "Si": 0.09, "Hf": 0.32, "Pm": 0.05}, "threshold_shift_V": -1.051, "largest_force_left_eV_per_angstrom": 0.102, "dopants": {"Pm": {"effective_coordination_number": 5.43, "oxygen_bond_angstrom": 2.347, "share_of_its_oxygens_on_Si": 0.25, "share_of_its_oxygens_on_Hf": 0.75}}, "Si_O_Si_bridges": 43, "oxygens_on_one_Si": 10, "O_O_bonds": 0}, "structure_from_the_learned_potentials": {"cell_angstrom": [10.5, 10.5, 28.0], "elements": "O Si Si O O Si Si O O Si O O Si O O O O O Si O O O O O O O O O Si O O Si O O O Si Si O O O Si O O O Si O O Si O O Si Si Si O Si O O O O Si O O Si Si Si O Si Si O O O O O O Hf O Hf Hf O O O O Hf Hf O Hf O O O O O O Hf Hf O O Hf Hf O O Hf O O Hf Hf O O O O Hf Hf O O Hf O O Hf O O O O O Hf O O Hf O Hf O Hf O O O O Hf O O O Hf O O O O Hf Pm Pm O O Pm O O Pm O O", "tags": "0111010000010110100011110101010100000000111101111010001110010101110110011122112221212211122212112211221222211112112111221212121112222212112211211111111111", "positions_angstrom": [[0.079, 10.281, 7.703], [5.119, 2.694, 11.355], [6.48, 5.007, 12.714], [0.62, 3.463, 9.795], [1.404, 2.57, 7.499], [6.901, 3.563, 9.092], [5.028, 10.358, 7.067], [2.867, 2.865, 5.389], [10.083, 4.404, 7.722], [9.795, 4.608, 6.111], [2.537, 8.238, 8.471], [8.356, 3.322, 9.757], [1.362, 2.436, 5.877], [7.98, 5.583, 12.564], [4.308, 8.954, 12.045], [9.0, 10.304, 5.543], [6.303, 3.486, 12.183], [5.268, 10.115, 8.646], [1.043, 3.939, 8.299], [8.203, 4.44, 5.76], [8.073, 9.433, 9.243], [5.538, 6.058, 11.718], [9.852, 2.829, 11.94], [0.065, 9.274, 9.847], [4.459, 1.349, 6.763], [9.286, 0.025, 13.868], [0.972, 0.906, 5.487], [5.879, 10.36, 13.679], [0.024, 10.211, 6.065], [1.797, 7.553, 12.749], [4.045, 9.175, 6.534], [3.15, 3.724, 13.213], [6.815, 3.069, 7.543], [0.403, 8.743, 5.544], [2.076, 5.134, 7.904], [9.358, 0.05, 8.755], [3.682, 5.298, 8.126], [0.218, 3.483, 5.35], [10.279, 6.094, 5.661], [7.656, 1.917, 5.424], [5.624, 6.205, 10.038], [9.7, 7.486, 12.526], [3.725, 3.429, 11.689], [1.63, 3.166, 13.309], [0.621, 7.326, 6.284], [4.125, 5.648, 9.66], [3.208, 5.325, 13.339], [5.297, 10.208, 12.17], [5.996, 7.735, 9.655], [2.228, 7.192, 6.073], [8.437, 6.872, 13.488], [4.264, 2.882, 6.235], [7.805, 0.562, 6.289], [8.265, 0.832, 7.834], [9.747, 2.735, 10.334], [5.686, 2.764, 9.834], [6.654, 5.174, 9.344], [6.435, 10.212, 6.284], [4.238, 3.925, 7.492], [0.614, 6.781, 11.968], [4.31, 6.599, 7.372], [0.965, 6.958, 10.38], [3.308, 7.849, 7.082], [0.151, 3.777, 13.023], [0.958, 8.083, 9.154], [9.653, 1.119, 10.002], [7.058, 3.302, 5.972], [6.454, 9.319, 9.54], [4.638, 5.128, 16.767], [5.545, 3.432, 5.355], [0.199, 7.421, 7.868], [4.8, 1.166, 11.729], [9.72, 5.482, 17.066], [1.957, 5.205, 16.937], [4.306, 3.775, 21.124], [0.424, 3.778, 22.598], [5.789, 5.592, 18.476], [3.715, 7.142, 12.795], [5.722, 5.53, 20.641], [3.192, 5.525, 20.836], [2.866, 0.274, 22.646], [2.096, 2.033, 17.06], [6.97, 2.024, 22.224], [0.617, 5.475, 18.556], [8.443, 5.525, 20.836], [6.971, 9.024, 22.224], [8.738, 6.516, 15.013], [9.787, 2.306, 16.883], [4.89, 9.305, 16.662], [8.115, 7.274, 22.648], [5.675, 3.778, 22.596], [5.719, 2.028, 20.639], [5.604, 3.627, 15.575], [1.721, 9.023, 22.226], [7.06, 7.218, 18.167], [9.792, 3.725, 19.068], [1.721, 5.524, 22.227], [4.307, 7.275, 21.125], [7.307, 8.04, 13.377], [0.403, 5.229, 12.32], [1.72, 2.024, 22.224], [0.425, 0.278, 22.598], [9.788, 3.844, 14.367], [9.558, 3.775, 21.124], [9.557, 7.277, 21.124], [0.424, 7.28, 22.6], [0.47, 2.029, 20.641], [4.391, 7.605, 14.552], [1.919, 0.323, 18.909], [8.888, 3.869, 16.122], [3.15, 3.713, 17.552], [3.193, 9.024, 20.836], [4.641, 3.903, 19.033], [3.287, 0.399, 17.448], [8.116, 0.274, 22.647], [4.101, 3.076, 14.349], [8.781, 7.309, 17.028], [1.825, 3.746, 19.016], [2.865, 7.272, 22.649], [3.192, 2.027, 20.835], [7.323, 2.587, 15.59], [8.442, 9.026, 20.836], [5.993, 8.788, 14.849], [2.867, 3.774, 22.65], [7.24, 0.015, 18.052], [9.556, 0.276, 21.123], [2.162, 9.362, 16.885], [5.972, 9.058, 18.39], [10.033, 8.846, 16.866], [4.306, 0.276, 21.123], [5.674, 0.279, 22.597], [0.472, 5.53, 20.642], [8.443, 2.026, 20.834], [5.674, 7.278, 22.6], [0.736, 9.095, 18.514], [0.471, 9.028, 20.64], [1.699, 7.277, 18.556], [6.071, 5.108, 14.246], [6.971, 5.524, 22.226], [5.721, 9.028, 20.641], [4.707, 2.259, 16.933], [4.649, 0.162, 18.95], [8.117, 3.774, 22.649], [0.54, 2.044, 18.568], [9.009, 9.818, 11.953], [6.578, 2.088, 18.493], [7.07, 4.37, 17.373], [4.586, 7.255, 18.819], [8.886, 0.248, 16.035], [9.72, 7.285, 18.962], [6.522, 9.922, 11.081], [3.128, 7.239, 16.731], [9.892, 0.323, 18.937], [7.482, 8.722, 16.093]]}, "structure_after_r2SCAN": {"cell_angstrom": [10.5, 10.5, 28.0], "elements": "O Si Si O O Si Si O O Si O O Si O O O O O Si O O O O O O O O O Si O O Si O O O Si Si O O O Si O O O Si O O Si O O Si Si Si O Si O O O O Si O O Si Si Si O Si Si O O O O O O Hf O Hf Hf O O O O Hf Hf O Hf O O O O O O Hf Hf O O Hf Hf O O Hf O O Hf Hf O O O O Hf Hf O O Hf O O Hf O O O O O Hf O O Hf O Hf O Hf O O O O Hf O O O Hf O O O O Hf Pm Pm O O Pm O O Pm O O", "tags": "0111010000010110100011110101010100000000111101111010001110010101110110011122112221212211122212112211221222211112112111221212121112222212112211211111111111", "positions_angstrom": [[0.079, 10.281, 7.703], [5.191, 2.678, 11.29], [6.691, 4.978, 12.54], [0.647, 3.433, 9.782], [1.404, 2.57, 7.499], [6.967, 3.548, 9.078], [5.028, 10.358, 7.067], [2.867, 2.865, 5.389], [10.083, 4.404, 7.722], [9.795, 4.608, 6.111], [2.537, 8.238, 8.471], [8.406, 3.292, 9.761], [1.362, 2.436, 5.877], [8.171, 5.558, 12.273], [4.435, 8.944, 11.9], [9.0, 10.304, 5.543], [6.427, 3.443, 12.081], [5.268, 10.115, 8.646], [1.043, 3.939, 8.299], [8.203, 4.44, 5.76], [8.115, 9.383, 9.149], [5.684, 6.028, 11.621], [9.954, 2.846, 11.951], [0.1, 9.224, 9.858], [4.459, 1.349, 6.763], [9.312, -0.059, 13.669], [0.972, 0.906, 5.487], [6.002, 10.354, 13.56], [0.024, 10.211, 6.065], [1.973, 7.539, 12.613], [4.045, 9.175, 6.534], [3.303, 3.731, 13.154], [6.815, 3.069, 7.543], [0.403, 8.743, 5.544], [2.076, 5.134, 7.904], [9.358, 0.05, 8.755], [3.682, 5.298, 8.126], [0.218, 3.483, 5.35], [10.279, 6.094, 5.661], [7.656, 1.917, 5.424], [5.708, 6.196, 9.952], [9.868, 7.499, 12.282], [3.819, 3.441, 11.607], [1.789, 3.158, 13.285], [0.621, 7.326, 6.284], [4.189, 5.646, 9.641], [3.362, 5.33, 13.246], [5.39, 10.213, 12.07], [6.058, 7.729, 9.575], [2.228, 7.192, 6.073], [8.626, 6.852, 13.195], [4.264, 2.882, 6.235], [7.805, 0.562, 6.289], [8.265, 0.832, 7.834], [9.793, 2.707, 10.365], [5.736, 2.747, 9.771], [6.734, 5.166, 9.264], [6.435, 10.212, 6.284], [4.238, 3.925, 7.492], [0.787, 6.744, 11.875], [4.31, 6.599, 7.372], [1.088, 6.862, 10.28], [3.308, 7.849, 7.082], [0.297, 3.771, 13.03], [0.987, 8.053, 9.147], [9.652, 1.082, 10.027], [7.058, 3.302, 5.972], [6.499, 9.312, 9.476], [5.069, 5.019, 16.436], [5.545, 3.432, 5.355], [0.199, 7.421, 7.868], [4.849, 1.16, 11.663], [10.127, 5.442, 16.677], [2.384, 5.136, 16.544], [4.701, 3.652, 20.718], [0.819, 3.654, 22.193], [6.179, 5.472, 18.145], [3.885, 7.115, 12.648], [6.116, 5.407, 20.236], [3.587, 5.402, 20.43], [3.261, 0.15, 22.241], [2.539, 1.882, 16.673], [7.365, 1.901, 21.819], [1.039, 5.402, 18.14], [8.838, 5.402, 20.431], [7.366, 8.9, 21.819], [8.984, 6.593, 14.702], [10.354, 1.965, 16.477], [5.212, 9.222, 16.369], [8.51, 7.15, 22.243], [6.07, 3.655, 22.191], [6.114, 1.904, 20.233], [6.046, 3.502, 15.32], [2.116, 8.899, 21.82], [7.461, 7.065, 17.88], [10.114, 3.571, 18.49], [2.115, 5.4, 21.821], [4.702, 7.152, 20.72], [7.487, 8.015, 13.045], [0.555, 5.222, 12.315], [2.115, 1.901, 21.819], [0.82, 0.154, 22.192], [9.937, 3.844, 14.362], [9.953, 3.652, 20.719], [9.952, 7.153, 20.719], [0.819, 7.156, 22.195], [0.865, 1.905, 20.235], [4.662, 7.535, 14.362], [2.34, 0.175, 18.531], [9.323, 3.62, 16.244], [3.526, 3.594, 17.135], [3.588, 8.901, 20.431], [4.989, 3.762, 18.643], [3.682, 0.228, 17.061], [8.511, 0.15, 22.241], [4.338, 3.111, 14.233], [9.14, 7.23, 16.678], [2.184, 3.628, 18.582], [3.26, 7.148, 22.243], [3.587, 1.903, 20.43], [7.726, 2.351, 15.572], [8.837, 8.902, 20.431], [6.263, 8.721, 14.604], [3.261, 3.651, 22.244], [7.657, -0.059, 17.788], [9.951, 0.152, 20.718], [2.548, 9.175, 16.531], [6.426, 8.949, 18.016], [10.36, 8.776, 16.491], [4.701, 0.152, 20.718], [6.069, 0.156, 22.192], [0.866, 5.406, 20.236], [8.838, 1.903, 20.429], [6.069, 7.155, 22.194], [1.111, 8.961, 18.111], [0.866, 8.905, 20.235], [2.106, 7.151, 18.224], [6.419, 5.083, 14.092], [7.366, 5.4, 21.82], [6.116, 8.905, 20.236], [5.098, 2.114, 16.56], [5.07, 0.079, 18.563], [8.511, 3.65, 22.243], [1.006, 1.845, 18.167], [9.042, 9.682, 11.787], [6.764, 1.929, 18.106], [7.45, 4.182, 17.19], [4.968, 7.143, 18.431], [9.149, 0.142, 15.831], [10.132, 7.193, 18.574], [6.629, 9.956, 10.989], [3.582, 7.114, 16.515], [10.312, 0.164, 18.569], [7.699, 8.652, 15.921]]}, "notes_on_the_results": {"known_limit": "Where our DFT code holds a lanthanide's 4f shell in the core, it uses pslibrary's PAW files with an added f projector. That projector was set by agreement with VASP, so a repeat in VASP isn't wholly independent. "}, "run_times": ["melt and quench of 2 cells with the learned potential PET-MAD, 64 runs (154 atoms): 2,827 to 5,290 s each on 4 vCPUs (AMD EPYC).", "r²SCAN relaxation in our DFT code, 128 runs (154 atoms): 116 to 854 s each on 16 vCPUs (AMD EPYC, Intel Xeon).", "HSE06 single point in our DFT code, 4 runs (154 atoms): 492 to 603 s each on 16 vCPUs (AMD EPYC)."]}